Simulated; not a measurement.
{"formula": "Eu2H2ICl", "space_group": "P4mm", "property": "band gap", "method": {"name": "HSE06, without phonons or spin–orbit coupling, but for the values that name the coupling", "program": "our DFT code", "known_error": "In our tests on three rock-salt chalcogenides of divalent europium, HSE06's gap was 1 to 1.5 eV narrower than the measured one, and we have no test on its other compounds."}, "notes": ["The least direct gap is taken within one spin.", "With divalent europium this gap depends on the code: VASP's is usually about 0.3 eV narrower than our DFT code's.", "HSE06's band edges were sought on its k-mesh, at points where the ground state's bands lie at or near their edges, and where its own levels pointed to a narrower gap. So a place that symmetry doesn't fix is usually taken from those bands, and is only rough.", "That is with the moments along c, and is only an estimate, since a magnet's band edges may be other states in the two methods.", "Coordinates of k are in the reciprocal axes of the conventional cell.", "The remaining notes are on the crystal's structure and ground state.", "r²SCAN can make the volume of a compound of divalent Eu 5% too small.", "r²SCAN puts europium's filled 4f states too high, so the real gap may be much wider than r²SCAN's.", "r²SCAN can choose the wrong magnetic order, or give one to a crystal that really has none."], "values": {"band_gap_eV": 2.51, "gap_type": "indirect", "valence_top_at": "near k = (0.2, 0.2, 0.33)", "conduction_bottom_at": "M", "least_direct_gap_eV": 2.59, "least_direct_gap_at": "M", "band_gap_with_spin_orbit_eV": 2.25}, "structure": {"cell": {"a": 4.107, "c": 7.869}, "sites": [["Eu", "1a", 0, 0, 0], ["Eu", "1b", 0.5, 0.5, 0.336], ["H", "2c", 0.5, 0, 0.1824], ["I", "1a", 0, 0, 0.5514], ["Cl", "1b", 0.5, 0.5, 0.8933]], "relaxed_in": "r²SCAN", "starting_structure": "a calculated one from the Open Quantum Materials Database"}, "ground_state": {"method": "r²SCAN", "program": "our DFT code", "energy_above_hull_meV_per_atom": 15, "band_gap_eV": 0.77, "band_gap_with_spin_orbit_eV": 0.5, "magnetic_order": "ferromagnetic"}, "notes_on_the_results": {"notes": ["Both edges belong to the majority spin.", "The gap with spin–orbit coupling is HSE06's, less the 0.26 eV that the coupling takes from the gap in r²SCAN on this structure."]}, "run_times": {"this_property": ["Our DFT code, HSE06 single point with band energies (6 atoms, 75 k-points, bands at 8 k-points, spin-polarised): 32 s on 16 vCPUs (Intel Xeon)."]}}